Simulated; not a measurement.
{"formula": "FeZn2", "space_group": "I4_1/amd", "property": "relaxed structure and formation energy", "method": {"name": "r²SCAN", "program": "dft", "known_error": "On magnetic metals in our tests, it missed measured formation enthalpies by 0.08 eV per atom and volumes by 2% on average. Its competing phases and elements may have used any of our builds. Put on one zero, their energies agreed within 0.13 meV per atom in nine of ten, but about one magnetic run in fifty ended in another state."}, "notes": ["A learned potential took the relaxation's first steps, and DFT finished it. No distortion of lower symmetry was looked for, except any that an order of spins or orbitals brings, so the crystal may be unstable against one.", "The hull is built from a list of measured and predicted phases of these elements, in the same method. Most of those were relaxed by a learned potential and then loosely by DFT, which in a few left the potential's cell as it was.", "In our tests the cohesive energies of 22 transition metals missed by 0.4 eV per atom on average, and a compound carries its elements' errors in proportion.", "The states at the Fermi level are averaged over about 0.1 eV.", "A label such as Zn1 counts that element's sites, in the structure's order.", "The formation energy is relative to ferromagnetic bcc Fe and hcp Zn.", "r²SCAN puts the magnetic metals Cr, Fe and Co too low in energy beside many of their compounds, so one that has been made can seem unstable, most of all where that element is among its competing phases. In our tests, the formation energies of CoSb, Co₂P, Zr₂Co, HfCo₂, FeGe, FeSi and Cr₃Si lay about 0.1 to 0.2 eV per atom above measured ones, but those of Pt's alloys with Cr or Fe (CrPt₃, FePt, FePt₃ and Fe₃Pt) lay about as far below.", "r²SCAN can give a metal moments that are too large, or that the real one lacks, and can choose the wrong order."], "structure": {"origin_choice": 2, "cell": {"a": 3.758, "c": 22.056}, "sites": [["Fe", "8e", 0, 0.25, 0.2902], ["Zn", "8e", 0, 0.25, 0.126], ["Zn", "8e", 0, 0.25, 0.7908]], "relaxed_in": "r²SCAN", "before_relaxation": {"source": "a calculated one from the Alexandria database", "space_group": "I4_1/amd", "origin_choice": 2, "cell": {"a": 3.776, "c": 22.259}, "sites": [["Fe", "8e", 0, 0.25, 0.2904], ["Zn", "8e", 0, 0.25, 0.1257], ["Zn", "8e", 0, 0.25, 0.7901]]}}, "values": {"formation_energy_eV_per_atom": -0.006, "energy_above_hull_meV_per_atom": 23, "cohesive_energy_eV_per_atom": 2.54, "band_gap_eV": 0.0, "states_at_fermi_level_per_eV_per_atom": 0.39, "unenhanced_sommerfeld_coefficient_mJ_per_K2_per_mol_of_atoms": 0.92, "density_g_per_cm3": 7.96, "volume_Å3_per_atom": 12.98, "magnetic_order": "ferromagnetic", "kind_of_order_is_decided_in_this_method": true, "net_moment_μB_per_formula_unit": 2.6, "dimensions_of_bonding": 3, "is_polar": false, "nearest_neighbours_Å": {"Fe–Fe": 2.58, "Fe–Zn": 2.59, "Zn–Zn": 2.6}, "neighbours": {"Fe": "2 Fe at 2.58 Å and 10 Zn at 2.59 to 2.67 Å [cuboctahedron]", "Zn1": "8 Zn (2 at 2.63 and 6 at 2.66 Å) and 4 Fe (2 at 2.64 and 2 at 2.67 Å) [cuboctahedron]", "Zn2": "6 Fe (2 at 2.59 and 4 at 2.66 Å) and 6 Zn (2 at 2.60, 2 at 2.63 and 2 at 2.66 Å) [cuboctahedron]"}, "lowest_mixture_of_other_formulas": [{"formula": "Fe4Zn9", "space_group": "I-43m", "share_of_atoms": 0.963, "formation_energy_eV_per_atom": -0.031, "structure_is_from": "the Materials Project"}, {"formula": "Fe", "share_of_atoms": 0.037}], "energy_above_that_mixture_meV_per_atom": 23}, "notes_on_the_results": {"notes": ["Another structure of this formula, one from OQMD in space group Cmcm, lies 15 meV per atom below the crystal. That structure has a formation energy of −0.021 eV per atom and 13.1 Å³ per atom, and is listed with 6 atoms in its primitive cell. On its own mesh of k-points, that structure's gap is zero in r²SCAN."]}, "run_times": {"relaxation_and_ground_state": ["The learned potential PET-OMat, first guess at the structure, which DFT may not use (12 atoms): 10 s on 4 vCPUs (AMD EPYC).", "r²SCAN single point, 8 runs (12 atoms): from 4 s (200 k-points, light settings) to 9 s (200 k-points, spin-polarised, light settings) on 4 vCPUs (AMD EPYC), summing to 57 s.", "r²SCAN single point, 9 runs (spin-polarised): from 11 s (24 atoms, 100 k-points, light settings) to 41 s (12 atoms, 675 k-points) on 16 vCPUs (Intel Xeon), summing to 2.8 min.", "r²SCAN relaxation, 9 runs (spin-polarised): from 11 s (12 atoms, 256 k-points, 6 steps) to 67 s (24 atoms, 144 k-points, 7 steps) on 16 vCPUs, summing to 4.6 min.", "r²SCAN single point with band energies (12 atoms, 675 k-points, bands at 152 k-points, spin-polarised): 35 s on 16 vCPUs (Intel Xeon).", "Together these used 2.2 vCPU-hours."]}}